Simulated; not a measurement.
{"formula": "SnAs2Se4", "space_group": "Cmcm", "property": "orbital make-up of the electronic states", "method": {"name": "r²SCAN, with Löwdin's projections of the states", "program": "our DFT code", "known_error": "In our tests on 61 crystals, our DFT code and VASP agreed within 0.05 eV on a centre and 1 point on a share nine times in ten, but another choice of orbitals often changes a share by 10 to 60% of itself, and typically moves a centre by 0.1 eV, or by 0.3 for an early metal's d and 0.7 for a metal's p."}, "notes": ["Our DFT code projects the states on free atoms' orbitals, made orthogonal by Löwdin's method, and our own script averages over energy, so counts and shares are approximate.", "A shell's centre is the mean energy of the middle 80% of its filled states, over all its element's atoms, and its marks are the means around their 10% and 90% points. Its count includes its share of the bonds, so a formally empty shell has one too.", "Energies are from the valence-band top, and states are counted down to −17 eV. A shell may have gaps between its marks, so its centre is a mean and needn't be a level. Weight in a distant band can pull a mark far out, and the centre too.", "The shares of the highest filled and the lowest empty state are means over any states that are degenerate with them. Those within 0.3 eV can differ, since a flatter band nearby can outweigh that state.", "The rest of the states lies in shells that aren't named, such as most elements' outer s, or in no orbital, as between the atoms.", "These states are calculated without spin–orbit coupling, which would split Se 4p and Sn 5p, and could mix or swap the make-up of the band edges."], "caution": "The crystal's structure or ground state is in some doubt; see the notes after the results.", "structure": {"cell": {"a": 3.886, "b": 12.966, "c": 13.737}, "sites": [["Sn", "4c", 0, 0.067, 0.25], ["As", "8f", 0, 0.3564, 0.0534], ["Se", "4a", 0, 0, 0], ["Se", "4c", 0, 0.4234, 0.25], ["Se", "8f", 0, 0.2691, 0.6122]], "relaxed_in": "r²SCAN", "starting_structure": "a calculated one from the Alexandria database"}, "values": {"filled_shells": {"Sn 5s": {"electrons_per_atom": 1.9, "centre_eV": -5.79, "lower_mark_eV": -8.7, "upper_mark_eV": -0.9}, "Sn 5p": {"electrons_per_atom": 1.8, "centre_eV": null, "lower_mark_eV": null, "upper_mark_eV": -1.1}, "As 4s": {"electrons_per_atom": 1.9, "centre_eV": -10.41, "lower_mark_eV": -14.7, "upper_mark_eV": -2.1}, "As 4p": {"electrons_per_atom": 2.7, "centre_eV": null, "lower_mark_eV": null, "upper_mark_eV": -2.1}, "Se 4p": {"electrons_per_atom": 4.3, "centre_eV": -2.85, "lower_mark_eV": -6.5, "upper_mark_eV": -0.8}}, "shares_within_0.3_eV_of_the_valence_band_top_percent": {"Se 4p": 67, "Sn 5s": 14, "Sn 5p": 6, "As 4s": 6, "As 4p": 5, "the rest": 3}, "shares_within_0.3_eV_of_the_conduction_band_bottom_percent": {"As 4p": 63, "Se 4p": 15, "Sn 5p": 3, "As 4s": 1, "Sn 5s": 1, "the rest": 16}, "shares_of_the_highest_filled_state_percent": {"Se 4p": 70, "Sn 5s": 18, "As 4s": 4, "As 4p": 2, "Sn 5p": 2, "the rest": 3}, "shares_of_the_lowest_empty_state_percent": {"As 4p": 72, "Sn 5p": 5, "Se 4p": 2, "the rest": 20}}, "ground_state": {"method": "r²SCAN", "program": "our DFT code", "energy_above_hull_meV_per_atom": 108, "magnetic_order": "none"}, "notes_on_the_results": {"notes": ["Part of Sn 5p lies far down, among the s bands, which pull its lower mark down to −12.0 eV, and can pull its centre too, which comes out at −3.58 eV, so neither is given as a value.", "Part of As 4p lies far down, among the s bands, which pull its lower mark down to −11.1 eV, and can pull its centre too, which comes out at −4.58 eV, so neither is given as a value.", "The remaining notes are on the crystal's structure and ground state.", "In r²SCAN, a gap as narrow as this crystal's is often half the real one, or less."]}, "run_times": {"this_property": ["Our DFT code, r²SCAN single point with density of states (14 atoms, 300 k-points, 900-point k-mesh for the density of states): 48 s on 16 vCPUs (AMD EPYC)."]}}